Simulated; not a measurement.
{"step": "CHOH* → COH* + H*", "face": "Rh(211)", "about": "Part of a network of reactions for the thermal atomic layer deposition of Rh on itself. The slab was cut from the crystal at rev-vdW-DF2's lattice (a = 3.811 Å), and is 8.4 Å thick, with its lowest 50% of atoms held. It has (111) terraces three atoms wide, between (100) steps. In rev-vdW-DF2's tests of this slab with Cl, CO and an adatom, a finer k-mesh than the energies' moved an energy of adsorption by up to 0.02 eV (1.3%), a wider cell (where the site was the same) by 0.006 eV (0.4%), and more held layers by 0.03 eV (1.7%), where the percentages are of those energies' mean size. The clean slab has no moment in rev-vdW-DF2, but r²SCAN+rVV10 has a magnetic state that is 2 meV an atom lower, which isn't used.", "method": "Plane-wave PAW DFT in our DFT code. rev-vdW-DF2 made the structures and vibrations, from starts that learned potentials proposed, and r²SCAN+rVV10, optB88-vdW and RPBE are single points on those structures. optB88-vdW is close kin to rev-vdW-DF2, so their agreement shows little, and RPBE has no dispersion, so it binds large fragments too weakly. A star marks what is adsorbed. Each fragment is alone in its cell on a clean face, where a film that grows is crowded and rough. Energies are electronic, with no zero-point energy unless they say so. The slab is Rh72, with its lowest 36 atoms held, in a cell of 1.07 nm² by 25 Å, with a dipole correction. Its k-mesh is 2×2 shifted for structures and 3×3 for energies, which are extrapolated from a Gaussian smearing of 0.2 eV. Each energy had a search for lower electronic states. rev-vdW-DF2's also tested for a magnet, and the other methods have spin only where it found one. Wavenumbers are with the slab held still, so by the reduced mass the stretch of a bond to one of its atoms is too low, by up to about half where that atom is much the lighter. Reactants and products are each at their lowest found, and apart, from runs that aren't among those timed here. Atoms count as bonded within 1.22 times the sum of their covalent radii plus 0.1 Å, and hollows of different stacking aren't told apart.", "search": "The learned potential PET-MAD began 18 scans and 40 guesses with the bonds half made, and refined the lowest, which it also tried at 24 other places. Another learned potential climbed from 32 copies of the lowest tops. A second search began from a low pose of CHOH* that DFT had relaxed, and DFT also tried pulling that apart. DFT tried 3 of the lowest paths, and a lower one may exist. Moves between sites and conformers are taken to be faster than the step. One calculator jumped between all these structures, which is the likely cause of any warning on its trajectory's energy.", "known_errors": ["Against 15 barriers of small molecules on Ru, Rh, Ir and NiAl, derived from measurements (three are those of functionals that match molecular beams, one of them RPBE), the mean absolute error was 0.41 eV (46% of the mean size) in rev-vdW-DF2, 0.50 (55%) in r²SCAN+rVV10, 0.35 (39%) in optB88-vdW and 0.16 (18%) in RPBE. On average rev-vdW-DF2 put the 7 from the gas 0.56 eV (77%) too low, the 5 splittings on the surface 0.29 eV (31%) too low and the 3 recombinations 0.28 eV (22%) too high. In rev-vdW-DF2, 29 differences between them of over 0.2 eV (0.87 on average) were 58% off, and 86% had the right sign. So rev-vdW-DF2 missed our pass mark (0.2 eV and 25%, with differences under 50% off and 85% right in sign). RPBE met it. Trends between faces are barely tested. No measured case had a halogen, a precursor or a large ligand, or was on Mo or a silicide.", "A random 162 steps were searched again on PET-MAD alone, about three times as hard and from another seed. In rev-vdW-DF2 its top was over 0.1 eV lower (about 14% of a typical barrier) in 24, and that much higher in 11. Only 10 of the lower ones were converged saddles that lead to the products, and those were at most 0.5 eV lower.", "As a test of the program alone, VASP made r²SCAN+rVV10 single points on the same structures for 1099 steps of smaller fragments without spin. Its barriers differed from our DFT code's by a mean 0.004 eV (0.6% of their mean size), and by at most 0.03."], "outcome": "On the lowest proposed path DFT found no saddle, and its start relaxed straight to the products. The top is no stationary point: DFT relaxed it with its reacting coordinates held where PET-MAD's path was highest, and with springs on any other bond within the adsorbate that was about to part.", "top_above_the_reactants_eV": {"rev-vdW-DF2": 0.43, "r²SCAN+rVV10": 0.38, "optB88-vdW": 0.53, "RPBE": 0.5, "range": "0.15 eV, 33% of their mean size (0.15 eV without RPBE)"}, "reaction_energy_eV": {"rev-vdW-DF2": -0.41, "r²SCAN+rVV10": -0.51, "optB88-vdW": -0.32, "RPBE": -0.33, "range": "0.19 eV, 48% of their mean size (0.19 eV without RPBE)", "signs": "agree"}, "rates": {"about": "By transition-state theory, at kT/h over the highest in free energy of the top and the two sides, with no tunnelling, diffusion or count of equivalent paths. Where two fragments meet, a constant is per site, and is to be multiplied by both coverages. The adsorbate's atoms vibrate harmonically on a rigid slab, with imaginary modes and those under 50 cm⁻¹ raised to that, which understates the entropy of what is loosely bound.", "°C": [200, 300, 400], "forward": {"rev-vdW-DF2_zero_point_change_to_the_top_eV": -0.13, "rev-vdW-DF2_prefactor_over_the_top_at_300_°C_per_s": "1.2e+13", "log10_rate_constant_per_s": {"rev-vdW-DF2": [9.8, 10.5, 10.9], "r²SCAN+rVV10": [10.3, 10.9, 11.3], "optB88-vdW": [8.8, 9.6, 10.2], "RPBE": [9.1, 9.9, 10.4], "range": [1.5, 1.3, 1.1], "range_without_RPBE": [1.5, 1.3, 1.1]}}, "backward": {"rev-vdW-DF2_zero_point_change_to_the_top_eV": 0.0, "rev-vdW-DF2_prefactor_over_the_top_at_300_°C_per_s": "5.1e+12", "log10_rate_constant_per_s": {"rev-vdW-DF2": [3.7, 5.3, 6.5], "r²SCAN+rVV10": [3.1, 4.8, 6.0], "optB88-vdW": [3.5, 5.2, 6.3], "RPBE": [3.8, 5.4, 6.5], "range": [0.7, 0.6, 0.5], "range_without_RPBE": [0.6, 0.5, 0.5]}}}, "in_rev-vdW-DF2": {"apart": {"CHOH*": "C to 2 Rh", "COH*": "C to 3 Rh", "H*": "H to 2 Rh"}, "along_the_path": {"top": {"eV_against_the_top_on_the_structures_mesh": 0.0, "parting_C1–H2_Å": 1.42, "bonded": "C to 3 Rh; H to 1 Rh"}, "after": {"eV_against_the_top_on_the_structures_mesh": -0.84, "parting_C1–H2_Å": 3.0, "bonded": "C to 3 Rh; H to 2 Rh"}}, "at_the_top": {"bonds_to_the_slab_Å": {"C1–Rh(s)": [2.0, 2.01, 2.08], "H2–Rh(s)": [1.64]}, "own_bonds_Å": {"C1–O3": 1.36, "O3–H4": 0.98}, "bader_charge_e": -0.18, "bader_charges_e": {"C1": 0.29, "H2": 0.01, "O3": -1.05, "H4": 0.58}, "work_function_eV": {"clean": 5.15, "with_it": 5.06}, "d_band_centre_of_the_bonded_atoms_when_clean_eV": -1.69, "largest_move_of_a_slab_atom_Å": 0.1, "wavenumbers_cm-1": "425i 79 154 254 304 405 484 675 1117 1204 1926 3538", "structure_Å": "C1 0.00 0.00 1.07; H2 -0.16 1.30 1.63; O3 -0.25 -0.61 2.25; H4 -0.05 -1.57 2.15; Rh(s) -0.74 -0.92 -0.64; Rh(s) -0.43 1.67 0.06; Rh(s) 1.75 -0.09 0.08"}}, "notes": ["Another path has a saddle in rev-vdW-DF2, at +0.10 eV from this top."], "run_times": ["a search for a fragment's poses with the learned potential PET-MAD (76 atoms): 227 s on 16 vCPUs (Intel Xeon).", "a search for a step's saddles with the learned potential PET-MAD, 2 runs (76 atoms): 874 to 1,035 s each on 16 vCPUs (AMD EPYC, Intel Xeon).", "rev-vdW-DF2 search for a saddle and its ends in our DFT code, with the learned potential PET-MAD choosing the steps, 3 runs (76 atoms): 1,133 to 3,421 s each on 16 vCPUs (AMD EPYC, Intel Xeon).", "rev-vdW-DF2 relaxation of a slab in our DFT code (72 atoms): 34 s on 16 vCPUs (AMD EPYC).", "rev-vdW-DF2 single point on a slab in our DFT code, with a search for lower electronic states, 3 runs (72 to 76 atoms): 25 to 1,468 s each on 16 vCPUs (AMD EPYC, Intel Xeon).", "r²SCAN+rVV10 single point on a slab in our DFT code, with a search for lower electronic states, 2 runs (72 to 76 atoms): 122 to 352 s each on 16 vCPUs (AMD EPYC, Intel Xeon).", "optB88-vdW single point on a slab in our DFT code, with a search for lower electronic states, 2 runs (72 to 76 atoms): 38 to 191 s each on 16 vCPUs (AMD EPYC, Intel Xeon).", "RPBE single point on a slab in our DFT code, with a search for lower electronic states, 2 runs (72 to 76 atoms): 29 to 108 s each on 16 vCPUs (AMD EPYC, Intel Xeon).", "searches for saddles and their ends with a learned potential, and not DFT (76 atoms): 28 s on one shared H100.", "rev-vdW-DF2 force constants of an adsorbate by finite differences in our DFT code (76 atoms): 1,192 s on 16 vCPUs (Intel Xeon)."]}